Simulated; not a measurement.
{"material": "amorphous Zr₀.₉Ti₀.₁O₁.₂₂N₀.₅₂ on GaN", "family": "amorphous insulators on GaN and silicon carbide", "design": {"channel": "GaN", "host": "Zr", "guest": "Ti", "share": 0.1, "nitrogen": 0.3}, "what": "one periodic stack of amorphous Zr₀.₉Ti₀.₁O₁.₂₂N₀.₅₂ and GaN(0001), with two interfaces", "formula": "Ga120Ti4Zr36H18N144O53", "method": "Quenched from the melt with the learned potential PET-MAD, and partly relaxed in r²SCAN with the channel's inner planes held. The barriers use this stack's line-up, HSE06 edges for the channel, and dielectric-dependent PBE0 edges for the vibrating glass. The channel is two mirrored halves, whose backs are capped with hydrogen and face each other across a gap.", "check_against_measurements": {"summary": "Barriers for holes were compared with 18 photoemission values from three groups, mostly of simple oxides on GaN. A change of insulator within one group's values was 0.63 eV off, against 1.03 eV for predicting no change, but among the metal oxides alone it was hardly better than predicting no change. Barriers for electrons failed the same check (1.6 eV off, no better than no change), and oxynitrides, the interface's own dipole and the other properties are unchecked.", "properties": {"barrier for holes": {"bar": "missed, with an error in a change of 0.63 eV, where 0.5 was allowed and predicting no change gives 1.03", "least_change_taken_as_resolved": "0.65 eV"}}, "failed": {"barrier for electrons": "an error in a change of 1.63 eV, against a bar of 0.50 and 1.60 for predicting no change"}}, "known_limit": "Against 12 measured cases on GaN and SiC, ten of this method's conduction edges were within about 0.8 eV, as often high as low. MgO's was about 3 eV too low, and that of an oxide of Al and Ti 1.5 eV too high. So a change in the barrier for electrons between insulators was no better than predicting none.", "caveats": ["By our own rule, a cell is partly crystallised if its cations' strongest Bragg peak is over half a perfect crystal's. Glassy ones have 0.15 to 0.4 of it, and some lie between.", "The hybrid's gaps of these glasses can miss those of real films by about 2 eV either way. Silica's is 9.9 eV against a measured 8.9 (Afanas'ev and Stesmans, 2000), and MgO's barriers on GaN are 2.3 eV for holes and 0.1 for electrons, against a measured 1.2 and 2.8 (Supardan and colleagues, 2019)."], "against_photoemission": "This very pair wasn't compared. In the check's ZrO₂ on GaN, the insulator's conduction edge over the channel's valence edge is 0.32 eV below one group's measured value, and the barrier for holes is 0.75 eV above one group's measured value. Nitrogen moves the valence edge, and this design may miss by another amount.", "quench_ps": 13.8, "partly_crystallised": false, "strongest_bragg_peak_of_the_cations": 0.496, "barriers_ev": {"electrons": 0.437, "holes": 0.239}, "r2scan_gap_at_one_k_point_ev": 2.352, "largest_force_left_ev_angstrom": 0.062, "structure_from_learned_potential": {"lattice_angstrom": [[9.567, 5.524, 0.0], [-9.567, 5.524, 0.0], [0.0, 0.0, 44.57]], "sites_fractional": [["Ga", 0.01, 0.5074, 0.6298], ["Ga", 0.1714, 0.8352, 0.6279], ["Ga", 0.0087, 0.0047, 0.6277], ["Ga", 0.171, 0.3377, 0.6271], ["Ga", 0.3408, 0.6688, 0.6289], ["Ga", 0.3385, 0.17, 0.6274], ["Ga", 0.5055, 0.5036, 0.6319], ["Ga", 0.6688, 0.8361, 0.6301], ["Ga", 0.5042, 0.0066, 0.6291], ["Ga", 0.6715, 0.3385, 0.6303], ["Ga", 0.839, 0.6733, 0.6282], ["Ga", 0.8383, 0.1716, 0.6311], ["N", 0.1742, 0.6693, 0.6141], ["N", 0.3384, 0.0038, 0.6142], ["N", 0.1721, 0.171, 0.614], ["N", 0.3404, 0.5027, 0.6148], ["N", 0.5049, 0.8395, 0.6153], ["N", 0.5059, 0.3387, 0.6154], ["N", 0.669, 0.6697, 0.6153], ["N", 0.8382, 0.0043, 0.6162], ["N", 0.6734, 0.1733, 0.6157], ["N", 0.8397, 0.5043, 0.6164], ["N", 0.0048, 0.8366, 0.6138], ["N", 0.0019, 0.3363, 0.6153], ["Ga", 0.1676, 0.6666, 0.5709], ["Ga", 0.3342, 0.0003, 0.5707], ["Ga", 0.1673, 0.167, 0.5705], ["Ga", 0.335, 0.5008, 0.5712], ["Ga", 0.5006, 0.8342, 0.5714], ["Ga", 0.5012, 0.3349, 0.5715], ["Ga", 0.6662, 0.6667, 0.5715], ["Ga", 0.8335, 0.0006, 0.5717], ["Ga", 0.6678, 0.1678, 0.5716], ["Ga", 0.8342, 0.5003, 0.5717], ["Ga", 0.0005, 0.8335, 0.5706], ["Ga", 0.9995, 0.3334, 0.5714], ["N", 0.0, 0.5, 0.5569], ["N", 0.1667, 0.8333, 0.5569], ["N", 0.0, 0.0, 0.5569], ["N", 0.1667, 0.3333, 0.5569], ["N", 0.3333, 0.6667, 0.5569], ["N", 0.3333, 0.1667, 0.5569], ["N", 0.5, 0.5, 0.5569], ["N", 0.6667, 0.8333, 0.5569], ["N", 0.5, 0.0, 0.5569], ["N", 0.6667, 0.3333, 0.5569], ["N", 0.8333, 0.6667, 0.5569], ["N", 0.8333, 0.1667, 0.5569], ["Ga", 0.0, 0.5, 0.513], ["Ga", 0.1667, 0.8333, 0.513], ["Ga", 0.0, 0.0, 0.513], ["Ga", 0.1667, 0.3333, 0.513], ["Ga", 0.3333, 0.6667, 0.513], ["Ga", 0.3333, 0.1667, 0.513], ["Ga", 0.5, 0.5, 0.513], ["Ga", 0.6667, 0.8333, 0.513], ["Ga", 0.5, 0.0, 0.513], ["Ga", 0.6667, 0.3333, 0.513], ["Ga", 0.8333, 0.6667, 0.513], ["Ga", 0.8333, 0.1667, 0.513], ["N", 0.1667, 0.6667, 0.4986], ["N", 0.3333, 1.0, 0.4986], ["N", 0.1667, 0.1667, 0.4986], ["N", 0.3333, 0.5, 0.4986], ["N", 0.5, 0.8333, 0.4986], ["N", 0.5, 0.3333, 0.4986], ["N", 0.6667, 0.6667, 0.4986], ["N", 0.8333, 1.0, 0.4986], ["N", 0.6667, 0.1667, 0.4986], ["N", 0.8333, 0.5, 0.4986], ["N", 0.0, 0.8333, 0.4986], ["N", 1.0, 0.3333, 0.4986], ["Ga", 0.1667, 0.6667, 0.4547], ["Ga", 0.3333, 1.0, 0.4547], ["Ga", 0.1667, 0.1667, 0.4547], ["Ga", 0.3333, 0.5, 0.4547], ["Ga", 0.5, 0.8333, 0.4547], ["Ga", 0.5, 0.3333, 0.4547], ["Ga", 0.6667, 0.6667, 0.4547], ["Ga", 0.8333, 1.0, 0.4547], ["Ga", 0.6667, 0.1667, 0.4547], ["Ga", 0.8333, 0.5, 0.4547], ["Ga", 0.0, 0.8333, 0.4547], ["Ga", 1.0, 0.3333, 0.4547], ["N", 0.0, 0.5, 0.4403], ["N", 0.1667, 0.8333, 0.4403], ["N", 0.0, 0.0, 0.4403], ["N", 0.1667, 0.3333, 0.4403], ["N", 0.3333, 0.6667, 0.4403], ["N", 0.3333, 0.1667, 0.4403], ["N", 0.5, 0.5, 0.4403], ["N", 0.6667, 0.8333, 0.4403], ["N", 0.5, 0.0, 0.4403], ["N", 0.6667, 0.3333, 0.4403], ["N", 0.8333, 0.6667, 0.4403], ["N", 0.8333, 0.1667, 0.4403], ["Ga", 0.0, 0.5, 0.3964], ["Ga", 0.1667, 0.8333, 0.3964], ["Ga", 0.0, 0.0, 0.3964], ["Ga", 0.1667, 0.3333, 0.3964], ["Ga", 0.3333, 0.6667, 0.3964], ["Ga", 0.3333, 0.1667, 0.3964], ["Ga", 0.5, 0.5, 0.3964], ["Ga", 0.6667, 0.8333, 0.3964], ["Ga", 0.5, 0.0, 0.3964], ["Ga", 0.6667, 0.3333, 0.3964], ["Ga", 0.8333, 0.6667, 0.3964], ["Ga", 0.8333, 0.1667, 0.3964], ["N", 0.1667, 0.6667, 0.3821], ["N", 0.3333, 1.0, 0.3821], ["N", 0.1667, 0.1667, 0.3821], ["N", 0.3333, 0.5, 0.3821], ["N", 0.5, 0.8333, 0.3821], ["N", 0.5, 0.3333, 0.3821], ["N", 0.6667, 0.6667, 0.3821], ["N", 0.8333, 1.0, 0.3821], ["N", 0.6667, 0.1667, 0.3821], ["N", 0.8333, 0.5, 0.3821], ["N", 0.0, 0.8333, 0.3821], ["N", 1.0, 0.3333, 0.3821], ["H", 0.3333, 1.0, 0.3592], ["H", 0.1667, 0.1667, 0.3592], ["H", 0.3333, 0.5, 0.3592], ["H", 0.5, 0.8333, 0.3592], ["H", 0.6667, 0.6667, 0.3592], ["H", 0.6667, 0.1667, 0.3592], ["H", 0.8333, 0.5, 0.3592], ["H", 0.0, 0.8333, 0.3592], ["H", 1.0, 0.3333, 0.3592], ["Ga", 0.9969, 0.4999, 0.001], ["Ga", 0.1667, 0.8347, 0.0008], ["Ga", 0.0004, 0.0024, 0.9974], ["Ga", 0.1613, 0.3366, 0.0017], ["Ga", 0.3329, 0.6661, 0.9997], ["Ga", 0.3314, 0.1718, 0.0031], ["Ga", 0.5042, 0.5004, 0.0007], ["Ga", 0.6639, 0.8323, 0.9987], ["Ga", 0.4956, 0.9987, 0.9998], ["Ga", 0.6632, 0.3309, 0.0012], ["Ga", 0.8349, 0.671, 0.0016], ["Ga", 0.8323, 0.1698, 0.9987], ["N", 0.1664, 0.6669, 0.014], ["N", 0.3312, 0.0022, 0.0148], ["N", 0.1616, 0.168, 0.0147], ["N", 0.3352, 0.5007, 0.0137], ["N", 0.4989, 0.834, 0.0138], ["N", 0.5004, 0.3354, 0.016], ["N", 0.6675, 0.6701, 0.0147], ["N", 0.8323, 0.0004, 0.0128], ["N", 0.6634, 0.1642, 0.0139], ["N", 0.8298, 0.5005, 0.0145], ["N", 0.0017, 0.8379, 0.0144], ["N", 0.9951, 0.3338, 0.0158], ["Ga", 0.1668, 0.6665, 0.0582], ["Ga", 0.3334, 0.0001, 0.0586], ["Ga", 0.165, 0.1661, 0.0584], ["Ga", 0.3338, 0.5002, 0.0581], ["Ga", 0.5004, 0.8336, 0.0579], ["Ga", 0.5005, 0.3341, 0.0592], ["Ga", 0.6669, 0.6677, 0.0584], ["Ga", 0.8335, 0.0001, 0.0572], ["Ga", 0.6667, 0.166, 0.058], ["Ga", 0.8329, 0.4999, 0.0584], ["Ga", 0.0006, 0.8348, 0.0582], ["Ga", 0.9989, 0.3329, 0.0588], ["N", 0.0, 0.5, 0.0726], ["N", 0.1667, 0.8333, 0.0726], ["N", 0.0, 0.0, 0.0726], ["N", 0.1667, 0.3333, 0.0726], ["N", 0.3333, 0.6667, 0.0726], ["N", 0.3333, 0.1667, 0.0726], ["N", 0.5, 0.5, 0.0726], ["N", 0.6667, 0.8333, 0.0726], ["N", 0.5, 0.0, 0.0726], ["N", 0.6667, 0.3333, 0.0726], ["N", 0.8333, 0.6667, 0.0726], ["N", 0.8333, 0.1667, 0.0726], ["Ga", 0.0, 0.5, 0.1165], ["Ga", 0.1667, 0.8333, 0.1165], ["Ga", 0.0, 0.0, 0.1165], ["Ga", 0.1667, 0.3333, 0.1165], ["Ga", 0.3333, 0.6667, 0.1165], ["Ga", 0.3333, 0.1667, 0.1165], ["Ga", 0.5, 0.5, 0.1165], ["Ga", 0.6667, 0.8333, 0.1165], ["Ga", 0.5, 0.0, 0.1165], ["Ga", 0.6667, 0.3333, 0.1165], ["Ga", 0.8333, 0.6667, 0.1165], ["Ga", 0.8333, 0.1667, 0.1165], ["N", 0.1667, 0.6667, 0.1309], ["N", 0.3333, 1.0, 0.1309], ["N", 0.1667, 0.1667, 0.1309], ["N", 0.3333, 0.5, 0.1309], ["N", 0.5, 0.8333, 0.1309], ["N", 0.5, 0.3333, 0.1309], ["N", 0.6667, 0.6667, 0.1309], ["N", 0.8333, 1.0, 0.1309], ["N", 0.6667, 0.1667, 0.1309], ["N", 0.8333, 0.5, 0.1309], ["N", 0.0, 0.8333, 0.1309], ["N", 1.0, 0.3333, 0.1309], ["Ga", 0.1667, 0.6667, 0.1748], ["Ga", 0.3333, 1.0, 0.1748], ["Ga", 0.1667, 0.1667, 0.1748], ["Ga", 0.3333, 0.5, 0.1748], ["Ga", 0.5, 0.8333, 0.1748], ["Ga", 0.5, 0.3333, 0.1748], ["Ga", 0.6667, 0.6667, 0.1748], ["Ga", 0.8333, 1.0, 0.1748], ["Ga", 0.6667, 0.1667, 0.1748], ["Ga", 0.8333, 0.5, 0.1748], ["Ga", 0.0, 0.8333, 0.1748], ["Ga", 1.0, 0.3333, 0.1748], ["N", 0.0, 0.5, 0.1892], ["N", 0.1667, 0.8333, 0.1892], ["N", 0.0, 0.0, 0.1892], ["N", 0.1667, 0.3333, 0.1892], ["N", 0.3333, 0.6667, 0.1892], ["N", 0.3333, 0.1667, 0.1892], ["N", 0.5, 0.5, 0.1892], ["N", 0.6667, 0.8333, 0.1892], ["N", 0.5, 0.0, 0.1892], ["N", 0.6667, 0.3333, 0.1892], ["N", 0.8333, 0.6667, 0.1892], ["N", 0.8333, 0.1667, 0.1892], ["Ga", 0.0, 0.5, 0.2331], ["Ga", 0.1667, 0.8333, 0.2331], ["Ga", 0.0, 0.0, 0.2331], ["Ga", 0.1667, 0.3333, 0.2331], ["Ga", 0.3333, 0.6667, 0.2331], ["Ga", 0.3333, 0.1667, 0.2331], ["Ga", 0.5, 0.5, 0.2331], ["Ga", 0.6667, 0.8333, 0.2331], ["Ga", 0.5, 0.0, 0.2331], ["Ga", 0.6667, 0.3333, 0.2331], ["Ga", 0.8333, 0.6667, 0.2331], ["Ga", 0.8333, 0.1667, 0.2331], ["N", 0.1667, 0.6667, 0.2474], ["N", 0.3333, 1.0, 0.2474], ["N", 0.1667, 0.1667, 0.2474], ["N", 0.3333, 0.5, 0.2474], ["N", 0.5, 0.8333, 0.2474], ["N", 0.5, 0.3333, 0.2474], ["N", 0.6667, 0.6667, 0.2474], ["N", 0.8333, 1.0, 0.2474], ["N", 0.6667, 0.1667, 0.2474], ["N", 0.8333, 0.5, 0.2474], ["N", 0.0, 0.8333, 0.2474], ["N", 1.0, 0.3333, 0.2474], ["H", 0.3333, 1.0, 0.2703], ["H", 0.1667, 0.1667, 0.2703], ["H", 0.3333, 0.5, 0.2703], ["H", 0.5, 0.8333, 0.2703], ["H", 0.6667, 0.6667, 0.2703], ["H", 0.6667, 0.1667, 0.2703], ["H", 0.8333, 0.5, 0.2703], ["H", 0.0, 0.8333, 0.2703], ["H", 1.0, 0.3333, 0.2703], ["O", 0.9055, 0.8818, 0.8965], ["Zr", 0.6937, 0.4996, 0.9339], ["Zr", 0.4613, 0.1598, 0.9345], ["O", 0.5292, 0.0436, 0.6706], ["Zr", 0.816, 0.0001, 0.9364], ["O", 0.6335, 0.3188, 0.9597], ["O", 0.5436, 0.5207, 0.9594], ["Zr", 0.4206, 0.0776, 0.813], ["O", 0.3548, 0.6653, 0.6707], ["O", 0.8362, 0.6878, 0.67], ["O", 0.1126, 0.5085, 0.9053], ["O", 0.3962, 0.5075, 0.7263], ["Ti", 0.9733, 0.5073, 0.7515], ["N", 0.3338, 0.4114, 0.907], ["Zr", 0.4975, 0.4255, 0.8726], ["N", 0.7, 0.6924, 0.7213], ["O", 0.8833, 0.3983, 0.8497], ["Zr", 0.6866, 0.2698, 0.8734], ["O", 0.0512, 0.2524, 0.8446], ["O", 0.0467, 0.5196, 0.6711], ["O", 0.6075, 0.3617, 0.7312], ["N", 0.005, 0.002, 0.9533], ["Zr", 0.5376, 0.6423, 0.8042], ["Zr", 0.3249, 0.8162, 0.9301], ["O", 0.6314, 0.0986, 0.8446], ["N", 0.625, 0.5997, 0.9014], ["Zr", 0.3065, 0.3335, 0.6978], ["Zr", 0.9893, 0.3731, 0.8131], ["O", 0.6632, 0.3514, 0.6729], ["O", 0.9861, 0.9931, 0.7741], ["N", 0.0329, 0.217, 0.9048], ["Zr", 0.1822, 0.2156, 0.9344], ["O", 0.9749, 0.7471, 0.7795], ["O", 0.825, 0.0043, 0.7241], ["O", 0.4049, 0.4402, 0.785], ["O", 0.6924, 0.6007, 0.7855], ["Zr", 0.1447, 0.9246, 0.7653], ["O", 0.7342, 0.0065, 0.8952], ["O", 0.0075, 0.8896, 0.7253], ["N", 0.1422, 0.5469, 0.7279], ["N", 0.1808, 0.8344, 0.6695], ["Ti", 0.9668, 0.3444, 0.9358], ["N", 0.5677, 0.3216, 0.903], ["N", 0.4448, 0.0118, 0.8995], ["O", 0.337, 0.8977, 0.8445], ["N", 0.8514, 0.4279, 0.7881], ["O", 0.8742, 0.6303, 0.9062], ["Zr", 0.424, 0.8854, 0.7515], ["Zr", 0.5338, 0.9108, 0.8756], ["O", 0.1637, 0.3304, 0.6687], ["Zr", 0.8499, 0.8641, 0.6932], ["O", 0.8426, 0.3707, 0.9053], ["N", 0.1308, 0.2864, 0.7271], ["Zr", 0.2869, 0.7177, 0.816], ["Zr", 0.6648, 0.0093, 0.6978], ["O", 0.9798, 0.4784, 0.96], ["O", 0.2476, 0.0838, 0.9126], ["O", 0.1243, 0.3098, 0.7885], ["Zr", 0.1831, 0.98, 0.6958], ["Zr", 0.7275, 0.5317, 0.7014], ["O", 0.3368, 0.2026, 0.962], ["Zr", 0.2209, 0.702, 0.6944], ["Ti", 0.5268, 0.6604, 0.6981], ["N", 0.39, 0.6852, 0.7804], ["Zr", 0.4385, 0.3006, 0.7625], ["N", 0.2568, 0.8817, 0.7291], ["Zr", 0.0094, 0.8255, 0.9334], ["Zr", 0.4651, 0.6103, 0.9279], ["O", 0.4982, 0.7869, 0.8332], ["Zr", 0.0186, 0.353, 0.6985], ["Zr", 0.513, 0.1917, 0.7001], ["O", 0.1189, 0.5463, 0.7873], ["O", 0.3368, 0.1674, 0.6695], ["Zr", 0.9928, 0.5673, 0.8804], ["N", 0.5046, 0.5058, 0.6752], ["N", 0.8399, 0.1688, 0.7914], ["O", 0.5618, 0.2584, 0.7889], ["O", 0.6612, 0.8308, 0.9562], ["N", 0.5809, 0.0891, 0.73], ["N", 0.2808, 0.1222, 0.7889], ["Zr", 0.1812, 0.4073, 0.8787], ["O", 0.2776, 0.8708, 0.7894], ["O", 0.6482, 0.393, 0.8466], ["Zr", 0.9738, 0.1562, 0.7564], ["O", 0.5499, 0.0152, 0.7873], ["O", 0.7932, 0.939, 0.8426], ["O", 0.1056, 0.0437, 0.8525], ["O", 0.8507, 0.6777, 0.9596], ["N", 0.8387, 0.1764, 0.9558], ["O", 0.8402, 0.1794, 0.674], ["Zr", 0.2478, 0.4846, 0.7595], ["Zr", 0.8246, 0.7837, 0.7617], ["N", 0.8891, 0.3145, 0.7369], ["N", 0.6676, 0.8407, 0.6733], ["O", 0.164, 0.8265, 0.9584], ["O", 0.4843, 0.8085, 0.7177], ["O", 0.6373, 0.6176, 0.8431], ["N", 0.3353, 0.1827, 0.7242], ["O", 0.3485, 0.6756, 0.9579], ["O", 0.1406, 0.3395, 0.9603], ["O", 0.4588, 0.9907, 0.9582], ["O", 0.0279, 0.9977, 0.6696], ["Ti", 0.7949, 0.7068, 0.8744], ["O", 0.1491, 0.7924, 0.8997], ["Zr", 0.9452, 0.0643, 0.8702], ["Zr", 0.7136, 0.2284, 0.7662], ["Zr", 0.787, 0.5363, 0.8168], ["N", 0.4242, 0.7418, 0.9013], ["O", 0.3322, 0.4119, 0.8454], ["O", 0.1565, 0.5566, 0.8461], ["Zr", 0.2637, 0.9958, 0.8747], ["Zr", 0.6963, 0.9881, 0.8119], ["N", 0.3772, 0.1784, 0.8475], ["Zr", 0.2245, 0.2145, 0.8248], ["N", 0.9123, 0.6706, 0.8496], ["O", 0.6875, 0.8304, 0.7847], ["O", 0.894, 0.5793, 0.7262]]}, "structure_after_r2scan": {"lattice_angstrom": [[9.567, 5.524, 0.0], [-9.567, 5.524, 0.0], [0.0, 0.0, 44.57]], "sites_fractional": [["Ga", 0.0081, 0.5054, 0.6301], ["Ga", 0.1693, 0.8324, 0.6281], ["Ga", 0.0058, 0.0022, 0.6279], ["Ga", 0.1684, 0.3356, 0.6275], ["Ga", 0.3383, 0.6664, 0.6285], ["Ga", 0.336, 0.1677, 0.6276], ["Ga", 0.5029, 0.5009, 0.6321], ["Ga", 0.6667, 0.8346, 0.6303], ["Ga", 0.5017, 0.0047, 0.6289], ["Ga", 0.6688, 0.3358, 0.6306], ["Ga", 0.8367, 0.6708, 0.6288], ["Ga", 0.8359, 0.1703, 0.6308], ["N", 0.1721, 0.667, 0.614], ["N", 0.336, 0.0019, 0.6141], ["N", 0.1697, 0.1689, 0.6143], ["N", 0.3381, 0.5, 0.6148], ["N", 0.5027, 0.8378, 0.6152], ["N", 0.5037, 0.3362, 0.6154], ["N", 0.6672, 0.6679, 0.6155], ["N", 0.8365, 0.0031, 0.6161], ["N", 0.671, 0.1715, 0.6155], ["N", 0.8375, 0.5023, 0.6166], ["N", 0.0024, 0.8343, 0.614], ["N", 0.0002, 0.3349, 0.6152], ["Ga", 0.1673, 0.6664, 0.5709], ["Ga", 0.3339, 0.0001, 0.5708], ["Ga", 0.1671, 0.1669, 0.5707], ["Ga", 0.3348, 0.5002, 0.5713], ["Ga", 0.5004, 0.8341, 0.5714], ["Ga", 0.501, 0.3346, 0.5716], ["Ga", 0.666, 0.6665, 0.5718], ["Ga", 0.8334, 0.0005, 0.5718], ["Ga", 0.6676, 0.1677, 0.5716], ["Ga", 0.834, 0.5001, 0.572], ["Ga", 0.0001, 0.8332, 0.5708], ["Ga", 0.9994, 0.3334, 0.5714], ["N", 0.0, 0.5, 0.5569], ["N", 0.1667, 0.8333, 0.5569], ["N", 0.0, 0.0, 0.5569], ["N", 0.1667, 0.3333, 0.5569], ["N", 0.3333, 0.6667, 0.5569], ["N", 0.3333, 0.1667, 0.5569], ["N", 0.5, 0.5, 0.5569], ["N", 0.6667, 0.8333, 0.5569], ["N", 0.5, 0.0, 0.5569], ["N", 0.6667, 0.3333, 0.5569], ["N", 0.8333, 0.6667, 0.5569], ["N", 0.8333, 0.1667, 0.5569], ["Ga", 0.0, 0.5, 0.513], ["Ga", 0.1667, 0.8333, 0.513], ["Ga", 0.0, 0.0, 0.513], ["Ga", 0.1667, 0.3333, 0.513], ["Ga", 0.3333, 0.6667, 0.513], ["Ga", 0.3333, 0.1667, 0.513], ["Ga", 0.5, 0.5, 0.513], ["Ga", 0.6667, 0.8333, 0.513], ["Ga", 0.5, 0.0, 0.513], ["Ga", 0.6667, 0.3333, 0.513], ["Ga", 0.8333, 0.6667, 0.513], ["Ga", 0.8333, 0.1667, 0.513], ["N", 0.1667, 0.6667, 0.4986], ["N", 0.3333, 1.0, 0.4986], ["N", 0.1667, 0.1667, 0.4986], ["N", 0.3333, 0.5, 0.4986], ["N", 0.5, 0.8333, 0.4986], ["N", 0.5, 0.3333, 0.4986], ["N", 0.6667, 0.6667, 0.4986], ["N", 0.8333, 1.0, 0.4986], ["N", 0.6667, 0.1667, 0.4986], ["N", 0.8333, 0.5, 0.4986], ["N", 0.0, 0.8333, 0.4986], ["N", 1.0, 0.3333, 0.4986], ["Ga", 0.1667, 0.6667, 0.4547], ["Ga", 0.3333, 1.0, 0.4547], ["Ga", 0.1667, 0.1667, 0.4547], ["Ga", 0.3333, 0.5, 0.4547], ["Ga", 0.5, 0.8333, 0.4547], ["Ga", 0.5, 0.3333, 0.4547], ["Ga", 0.6667, 0.6667, 0.4547], ["Ga", 0.8333, 1.0, 0.4547], ["Ga", 0.6667, 0.1667, 0.4547], ["Ga", 0.8333, 0.5, 0.4547], ["Ga", 0.0, 0.8333, 0.4547], ["Ga", 1.0, 0.3333, 0.4547], ["N", 0.0, 0.5, 0.4403], ["N", 0.1667, 0.8333, 0.4403], ["N", 0.0, 0.0, 0.4403], ["N", 0.1667, 0.3333, 0.4403], ["N", 0.3333, 0.6667, 0.4403], ["N", 0.3333, 0.1667, 0.4403], ["N", 0.5, 0.5, 0.4403], ["N", 0.6667, 0.8333, 0.4403], ["N", 0.5, 0.0, 0.4403], ["N", 0.6667, 0.3333, 0.4403], ["N", 0.8333, 0.6667, 0.4403], ["N", 0.8333, 0.1667, 0.4403], ["Ga", 0.0, 0.5, 0.3964], ["Ga", 0.1667, 0.8333, 0.3964], ["Ga", 0.0, 0.0, 0.3964], ["Ga", 0.1667, 0.3333, 0.3964], ["Ga", 0.3333, 0.6667, 0.3964], ["Ga", 0.3333, 0.1667, 0.3964], ["Ga", 0.5, 0.5, 0.3964], ["Ga", 0.6667, 0.8333, 0.3964], ["Ga", 0.5, 0.0, 0.3964], ["Ga", 0.6667, 0.3333, 0.3964], ["Ga", 0.8333, 0.6667, 0.3964], ["Ga", 0.8333, 0.1667, 0.3964], ["N", 0.1667, 0.6667, 0.3821], ["N", 0.3333, 1.0, 0.3821], ["N", 0.1667, 0.1667, 0.3821], ["N", 0.3333, 0.5, 0.3821], ["N", 0.5, 0.8333, 0.3821], ["N", 0.5, 0.3333, 0.3821], ["N", 0.6667, 0.6667, 0.3821], ["N", 0.8333, 1.0, 0.3821], ["N", 0.6667, 0.1667, 0.3821], ["N", 0.8333, 0.5, 0.3821], ["N", 0.0, 0.8333, 0.3821], ["N", 1.0, 0.3333, 0.3821], ["H", 0.3333, 1.0, 0.3592], ["H", 0.1667, 0.1667, 0.3592], ["H", 0.3333, 0.5, 0.3592], ["H", 0.5, 0.8333, 0.3592], ["H", 0.6667, 0.6667, 0.3592], ["H", 0.6667, 0.1667, 0.3592], ["H", 0.8333, 0.5, 0.3592], ["H", 0.0, 0.8333, 0.3592], ["H", 1.0, 0.3333, 0.3592], ["Ga", 0.996, 0.497, 0.001], ["Ga", 0.165, 0.8313, 0.0004], ["Ga", 0.9975, 0.9975, 0.9974], ["Ga", 0.1602, 0.3329, 0.0011], ["Ga", 0.3318, 0.6629, 0.9996], ["Ga", 0.3299, 0.169, 0.0028], ["Ga", 0.502, 0.498, 0.0006], ["Ga", 0.6631, 0.8306, 0.9992], ["Ga", 0.4935, 0.9947, 0.9998], ["Ga", 0.6602, 0.3265, 0.001], ["Ga", 0.8317, 0.6662, 0.0015], ["Ga", 0.8311, 0.1664, 0.999], ["N", 0.1655, 0.6643, 0.0141], ["N", 0.3294, 0.9994, 0.0147], ["N", 0.1599, 0.1647, 0.0146], ["N", 0.3332, 0.4974, 0.0138], ["N", 0.497, 0.8308, 0.0141], ["N", 0.4985, 0.3329, 0.016], ["N", 0.6656, 0.667, 0.0148], ["N", 0.8315, 0.998, 0.0135], ["N", 0.6617, 0.1607, 0.014], ["N", 0.828, 0.4963, 0.0144], ["N", 0.9995, 0.8332, 0.0143], ["N", 0.9951, 0.3315, 0.0156], ["Ga", 0.1668, 0.6664, 0.0581], ["Ga", 0.333, 0.9998, 0.0584], ["Ga", 0.1647, 0.1659, 0.0582], ["Ga", 0.3335, 0.4997, 0.058], ["Ga", 0.5001, 0.8332, 0.0579], ["Ga", 0.5002, 0.3338, 0.059], ["Ga", 0.6666, 0.6673, 0.0583], ["Ga", 0.8336, 0.9999, 0.0573], ["Ga", 0.6663, 0.1656, 0.058], ["Ga", 0.8326, 0.4994, 0.0583], ["Ga", 0.0003, 0.8343, 0.058], ["Ga", 0.999, 0.3326, 0.0586], ["N", 0.0, 0.5, 0.0726], ["N", 0.1667, 0.8333, 0.0726], ["N", 0.0, 0.0, 0.0726], ["N", 0.1667, 0.3333, 0.0726], ["N", 0.3333, 0.6667, 0.0726], ["N", 0.3333, 0.1667, 0.0726], ["N", 0.5, 0.5, 0.0726], ["N", 0.6667, 0.8333, 0.0726], ["N", 0.5, 0.0, 0.0726], ["N", 0.6667, 0.3333, 0.0726], ["N", 0.8333, 0.6667, 0.0726], ["N", 0.8333, 0.1667, 0.0726], ["Ga", 0.0, 0.5, 0.1165], ["Ga", 0.1667, 0.8333, 0.1165], ["Ga", 0.0, 0.0, 0.1165], ["Ga", 0.1667, 0.3333, 0.1165], ["Ga", 0.3333, 0.6667, 0.1165], ["Ga", 0.3333, 0.1667, 0.1165], ["Ga", 0.5, 0.5, 0.1165], ["Ga", 0.6667, 0.8333, 0.1165], ["Ga", 0.5, 0.0, 0.1165], ["Ga", 0.6667, 0.3333, 0.1165], ["Ga", 0.8333, 0.6667, 0.1165], ["Ga", 0.8333, 0.1667, 0.1165], ["N", 0.1667, 0.6667, 0.1309], ["N", 0.3333, 1.0, 0.1309], ["N", 0.1667, 0.1667, 0.1309], ["N", 0.3333, 0.5, 0.1309], ["N", 0.5, 0.8333, 0.1309], ["N", 0.5, 0.3333, 0.1309], ["N", 0.6667, 0.6667, 0.1309], ["N", 0.8333, 1.0, 0.1309], ["N", 0.6667, 0.1667, 0.1309], ["N", 0.8333, 0.5, 0.1309], ["N", 0.0, 0.8333, 0.1309], ["N", 1.0, 0.3333, 0.1309], ["Ga", 0.1667, 0.6667, 0.1748], ["Ga", 0.3333, 1.0, 0.1748], ["Ga", 0.1667, 0.1667, 0.1748], ["Ga", 0.3333, 0.5, 0.1748], ["Ga", 0.5, 0.8333, 0.1748], ["Ga", 0.5, 0.3333, 0.1748], ["Ga", 0.6667, 0.6667, 0.1748], ["Ga", 0.8333, 1.0, 0.1748], ["Ga", 0.6667, 0.1667, 0.1748], ["Ga", 0.8333, 0.5, 0.1748], ["Ga", 0.0, 0.8333, 0.1748], ["Ga", 1.0, 0.3333, 0.1748], ["N", 0.0, 0.5, 0.1892], ["N", 0.1667, 0.8333, 0.1892], ["N", 0.0, 0.0, 0.1892], ["N", 0.1667, 0.3333, 0.1892], ["N", 0.3333, 0.6667, 0.1892], ["N", 0.3333, 0.1667, 0.1892], ["N", 0.5, 0.5, 0.1892], ["N", 0.6667, 0.8333, 0.1892], ["N", 0.5, 0.0, 0.1892], ["N", 0.6667, 0.3333, 0.1892], ["N", 0.8333, 0.6667, 0.1892], ["N", 0.8333, 0.1667, 0.1892], ["Ga", 0.0, 0.5, 0.2331], ["Ga", 0.1667, 0.8333, 0.2331], ["Ga", 0.0, 0.0, 0.2331], ["Ga", 0.1667, 0.3333, 0.2331], ["Ga", 0.3333, 0.6667, 0.2331], ["Ga", 0.3333, 0.1667, 0.2331], ["Ga", 0.5, 0.5, 0.2331], ["Ga", 0.6667, 0.8333, 0.2331], ["Ga", 0.5, 0.0, 0.2331], ["Ga", 0.6667, 0.3333, 0.2331], ["Ga", 0.8333, 0.6667, 0.2331], ["Ga", 0.8333, 0.1667, 0.2331], ["N", 0.1667, 0.6667, 0.2474], ["N", 0.3333, 1.0, 0.2474], ["N", 0.1667, 0.1667, 0.2474], ["N", 0.3333, 0.5, 0.2474], ["N", 0.5, 0.8333, 0.2474], ["N", 0.5, 0.3333, 0.2474], ["N", 0.6667, 0.6667, 0.2474], ["N", 0.8333, 1.0, 0.2474], ["N", 0.6667, 0.1667, 0.2474], ["N", 0.8333, 0.5, 0.2474], ["N", 0.0, 0.8333, 0.2474], ["N", 1.0, 0.3333, 0.2474], ["H", 0.3333, 1.0, 0.2703], ["H", 0.1667, 0.1667, 0.2703], ["H", 0.3333, 0.5, 0.2703], ["H", 0.5, 0.8333, 0.2703], ["H", 0.6667, 0.6667, 0.2703], ["H", 0.6667, 0.1667, 0.2703], ["H", 0.8333, 0.5, 0.2703], ["H", 0.0, 0.8333, 0.2703], ["H", 1.0, 0.3333, 0.2703], ["O", 0.8888, 0.863, 0.8973], ["Zr", 0.6817, 0.4832, 0.9335], ["Zr", 0.4488, 0.1418, 0.9342], ["O", 0.5237, 0.0397, 0.6703], ["Zr", 0.8116, 0.995, 0.9359], ["O", 0.6242, 0.3058, 0.96], ["O", 0.5345, 0.5108, 0.9592], ["Zr", 0.4182, 0.0641, 0.8136], ["O", 0.3526, 0.6593, 0.6698], ["O", 0.8309, 0.6815, 0.6705], ["O", 0.1034, 0.4881, 0.9047], ["O", 0.3809, 0.5088, 0.724], ["Ti", 0.9597, 0.5068, 0.7522], ["N", 0.3198, 0.3899, 0.9059], ["Zr", 0.4831, 0.3997, 0.8717], ["N", 0.688, 0.6889, 0.7208], ["O", 0.8726, 0.3756, 0.851], ["Zr", 0.679, 0.2455, 0.8748], ["O", 0.0336, 0.2245, 0.844], ["O", 0.0435, 0.5173, 0.6711], ["O", 0.5898, 0.3535, 0.7302], ["N", 0.9978, 0.9901, 0.9536], ["Zr", 0.5319, 0.6291, 0.8025], ["Zr", 0.3191, 0.8029, 0.9298], ["O", 0.6183, 0.0794, 0.8438], ["N", 0.609, 0.5769, 0.9008], ["Zr", 0.2963, 0.3279, 0.6982], ["Zr", 0.9852, 0.3613, 0.8132], ["O", 0.656, 0.3452, 0.6729], ["O", 0.9835, 0.9769, 0.7742], ["N", 0.0193, 0.1953, 0.9048], ["Zr", 0.1715, 0.196, 0.9343], ["O", 0.9866, 0.7377, 0.7793], ["O", 0.8253, 0.0084, 0.7229], ["O", 0.3998, 0.4343, 0.7822], ["O", 0.6889, 0.5812, 0.7857], ["Zr", 0.1449, 0.9178, 0.7648], ["O", 0.7251, 0.0033, 0.8951], ["O", 0.0016, 0.8788, 0.725], ["N", 0.1275, 0.5451, 0.7281], ["N", 0.1793, 0.828, 0.6694], ["Ti", 0.9642, 0.338, 0.9361], ["N", 0.5589, 0.3021, 0.9033], ["N", 0.434, 0.9915, 0.8996], ["O", 0.3274, 0.8788, 0.8445], ["N", 0.8461, 0.4133, 0.7894], ["O", 0.8618, 0.615, 0.9067], ["Zr", 0.4199, 0.8787, 0.7511], ["Zr", 0.5254, 0.8921, 0.8742], ["O", 0.1576, 0.3265, 0.6688], ["Zr", 0.8421, 0.8593, 0.6937], ["O", 0.8346, 0.3594, 0.907], ["N", 0.1223, 0.2834, 0.7273], ["Zr", 0.278, 0.7019, 0.8152], ["Zr", 0.6625, 0.0101, 0.6971], ["O", 0.9821, 0.4733, 0.9602], ["O", 0.2367, 0.0628, 0.9129], ["O", 0.1165, 0.2987, 0.7882], ["Zr", 0.1752, 0.9721, 0.6953], ["Zr", 0.7105, 0.5242, 0.701], ["O", 0.3288, 0.1912, 0.9618], ["Zr", 0.225, 0.7021, 0.6949], ["Ti", 0.5173, 0.6565, 0.6974], ["N", 0.3849, 0.6756, 0.7795], ["Zr", 0.4276, 0.2854, 0.7629], ["N", 0.2553, 0.8777, 0.7283], ["Zr", 0.9988, 0.8101, 0.9334], ["Zr", 0.4458, 0.585, 0.9267], ["O", 0.4858, 0.7646, 0.8326], ["Zr", 0.0097, 0.3522, 0.6993], ["Zr", 0.5036, 0.1838, 0.7002], ["O", 0.1118, 0.5358, 0.7871], ["O", 0.3302, 0.1613, 0.6696], ["Zr", 0.9791, 0.5489, 0.8815], ["N", 0.5013, 0.4996, 0.6755], ["N", 0.8351, 0.152, 0.79], ["O", 0.5561, 0.2466, 0.7889], ["O", 0.6635, 0.8332, 0.9575], ["N", 0.5736, 0.0822, 0.7299], ["N", 0.277, 0.1097, 0.7896], ["Zr", 0.1648, 0.3815, 0.8776], ["O", 0.2792, 0.8637, 0.7888], ["O", 0.6286, 0.3561, 0.8469], ["Zr", 0.9724, 0.1387, 0.7571], ["O", 0.5492, 0.0038, 0.7869], ["O", 0.7674, 0.9115, 0.8443], ["O", 0.0872, 0.0143, 0.8532], ["O", 0.8414, 0.6648, 0.9598], ["N", 0.8382, 0.1698, 0.9564], ["O", 0.8327, 0.1778, 0.6734], ["Zr", 0.2362, 0.4766, 0.7589], ["Zr", 0.824, 0.7516, 0.7607], ["N", 0.8723, 0.3215, 0.7349], ["N", 0.6637, 0.8401, 0.6732], ["O", 0.1565, 0.8159, 0.9584], ["O", 0.4701, 0.8007, 0.7162], ["O", 0.6186, 0.5843, 0.8423], ["N", 0.319, 0.1695, 0.7247], ["O", 0.3431, 0.6634, 0.958], ["O", 0.1401, 0.3294, 0.9598], ["O", 0.4522, 0.9783, 0.9586], ["O", 0.0203, 0.9906, 0.6697], ["Ti", 0.7783, 0.6878, 0.8747], ["O", 0.1354, 0.7704, 0.8999], ["Zr", 0.9281, 0.0417, 0.8701], ["Zr", 0.71, 0.218, 0.7665], ["Zr", 0.7649, 0.5046, 0.8185], ["N", 0.417, 0.7273, 0.9014], ["O", 0.3149, 0.38, 0.8452], ["O", 0.1471, 0.532, 0.8449], ["Zr", 0.2496, 0.9723, 0.8744], ["Zr", 0.6907, 0.9693, 0.81], ["N", 0.3606, 0.1533, 0.8482], ["Zr", 0.2073, 0.184, 0.8257], ["N", 0.8919, 0.6448, 0.8505], ["O", 0.6881, 0.813, 0.7841], ["O", 0.8624, 0.5834, 0.7326]]}, "definitions": "The barrier for holes is the channel's valence edge less the insulator's, and that for electrons is the insulator's conduction edge less the channel's. By our own rule, the glass's valence edge passes over one filled level for every 20 anions, which in oxides usually puts it 0.2 to 0.7 eV under the highest, and with nitrogen can put it further. Its conduction edge passes over up to as many empty levels that are spread over fewer than ten atoms.", "run_times": ["r²SCAN and HSE06 on the channel's crystal (4 atoms): 11 s on 16 vCPUs (Intel Xeon).", "melt, quench and vibrations of the glass with PET-MAD, 6 runs (104 atoms): 777 to 2,066 s each on 4 vCPUs (AMD EPYC, Intel Xeon).", "r²SCAN relaxation of the glass in the DFT code, 6 runs (104 atoms): 247 to 752 s each on 16 vCPUs (AMD EPYC, Intel Xeon).", "levels of the glass in the DFT code, once with HSE06 and twice with dielectric-dependent PBE0, 6 runs (104 atoms): 214 to 901 s each on 16 vCPUs (AMD EPYC, Intel Xeon).", "melt and quench of the insulator on the channel with PET-MAD, 10 runs (285 atoms): 660 to 2,384 s each on 16 vCPUs (AMD EPYC, Intel Xeon).", "r²SCAN relaxation of the stack in the DFT code, 10 runs (375 atoms): 342 to 733 s each on 16 vCPUs (AMD EPYC, Intel Xeon)."]}